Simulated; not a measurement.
{"formula": "La2Mo2Ge2C", "space_group": "C2/m", "property": "orbital make-up of the electronic states", "method": {"name": "r²SCAN, with Löwdin's projections of the states", "program": "our DFT code", "known_error": "In our tests on 61 crystals, our DFT code and VASP agreed within 0.05 eV on a centre and 1 point on a share nine times in ten, but another choice of orbitals often changes a share by 10 to 60% of itself, and typically moves a centre by 0.1 eV, or by 0.3 for an early metal's d and 0.7 for a metal's p."}, "notes": ["Our DFT code projects the states on free atoms' orbitals, made orthogonal by Löwdin's method, and our own script averages over energy, so counts and shares are approximate.", "A shell's centre is the mean energy of the middle 80% of its filled states, over all its element's atoms, and its marks are the means around their 10% and 90% points. Its count includes its share of the bonds, so a formally empty shell has one too.", "Energies are from the Fermi level, and states are counted down to −12 eV, or −17 for La 5d, Mo 4d, Ge 4s, Ge 4p and C 2p. A shell may have gaps between its marks, so its centre is a mean and needn't be a level. Weight in a distant band can pull a mark far out, and the centre too.", "Densities of states are of both spins, and are converged to about 5%, except beside narrow peaks and in dips. Those at the Fermi level are averaged over about 0.1 eV, so beside a steep edge they take in its tail.", "The rest of the states lies in shells that aren't named, such as most elements' outer s, or in no orbital, as between the atoms. Most metals' empty p shells aren't projected on, so their neighbours' counts and shares take in part of that weight.", "The d shell of La is wide enough to take in part of the neighbours' states, so its weight in the filled states and at the Fermi level can be too high.", "The f shell of La is empty in the free atom, so its count is mixed in from other states, and its weight in the filled states and at the Fermi level depends much on the projection."], "values": {"filled_shells": {"La 5d": {"electrons_per_atom": 2.1, "centre_eV": null, "lower_mark_eV": null, "upper_mark_eV": -0.5}, "La 4f": {"electrons_per_atom": 0.2, "centre_eV": -1.85, "lower_mark_eV": -5.5, "upper_mark_eV": -0.3}, "Mo 4d": {"electrons_per_atom": 5.2, "centre_eV": -2.35, "lower_mark_eV": -5.3, "upper_mark_eV": -0.6}, "Ge 4s": {"electrons_per_atom": 1.3, "centre_eV": -8.72, "lower_mark_eV": -9.5, "upper_mark_eV": -5.9}, "Ge 4p": {"electrons_per_atom": 2.9, "centre_eV": -2.64, "lower_mark_eV": -5.0, "upper_mark_eV": -1.0}, "C 2p": {"electrons_per_atom": 3.1, "centre_eV": -3.09, "lower_mark_eV": -4.2, "upper_mark_eV": -1.3}}, "states_at_the_fermi_level_per_eV_per_atom": 0.28, "mean_states_per_eV_per_atom_in_ranges_from_the_fermi_level": {"−1.5 to 0 eV": 0.65, "−0.3 to 0 eV": 0.39, "0 to 0.3 eV": 0.26, "0 to 1.5 eV": 0.61}, "shares_at_the_fermi_level_percent": {"Mo 4d": 56, "La 5d": 25, "Ge 4p": 7, "La 4f": 4, "C 2p": 2, "Ge 4s": 1, "the rest": 4}, "states_at_the_fermi_level_per_eV_per_atom_of_its_element": {"La 5d": 0.25, "La 4f": 0.04, "Mo 4d": 0.54, "Ge 4s": 0.009, "Ge 4p": 0.072, "C 2p": 0.043}}, "structure": {"cell": {"a": 11.371, "b": 4.005, "c": 7.532, "beta": 124.73}, "sites": [["La", "4i", 0.4269, 0, 0.7008], ["Mo", "4i", 0.2011, 0, 0.0716], ["Ge", "4i", 0.1443, 0, 0.6824], ["C", "2a", 0, 0, 0]], "relaxed_in": "r²SCAN", "starting_structure": "a calculated one from the Alexandria database"}, "ground_state": {"method": "r²SCAN", "program": "our DFT code", "energy_above_hull_meV_per_atom": 29, "magnetic_order": "none"}, "notes_on_the_results": {"notes": ["Part of La 5d lies far down, among the s bands, which pull its lower mark down to −8.2 eV, and can pull its centre too, which comes out at −2.52 eV, so neither is given as a value.", "Within 1.5 eV of the Fermi level the density of states, per eV and atom and averaged over about 0.1 eV, is highest (1.09) at the lower end of that range. Within 1.5 eV of the Fermi level it is lowest (0.25) at +0.10 eV."]}, "run_times": {"this_property": ["Our DFT code, r²SCAN single point with density of states (7 atoms, 10×10×10 k-mesh, 19×19×19 k-mesh for the density of states): 76 s on 16 vCPUs (AMD EPYC)."]}}